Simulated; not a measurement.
{"formula": "AgSeO4", "space_group": "C2/c", "property": "orbital make-up of the electronic states", "method": {"name": "r²SCAN, with Löwdin's projections of the states", "program": "our DFT code", "known_error": "In our tests on 61 crystals, our DFT code and VASP agreed within 0.05 eV on a centre and 1 point on a share nine times in ten, but another choice of orbitals often changes a share by 10 to 60% of itself, and typically moves a centre by 0.1 eV, or by 0.3 for an early metal's d and 0.7 for a metal's p."}, "notes": ["Our DFT code projects the states on free atoms' orbitals, made orthogonal by Löwdin's method, and our own script averages over energy, so counts and shares are approximate.", "A shell's centre is the mean energy of the middle 80% of its filled states, over all its element's atoms, and its marks are the means around their 10% and 90% points. Its count includes its share of the bonds, so a formally empty shell has one too.", "What a shell has below the lowest energy that is counted, as in the 2s bands of N, O and F, is left out, so its count can be short.", "Energies are from the valence-band top, and states are counted down to −12 eV. A shell may have gaps between its marks, so its centre is a mean and needn't be a level. Weight in a distant band can pull a mark far out, and the centre too.", "The shares of the highest filled and the lowest empty state are means over any states that are degenerate with them. Those within 0.3 eV can differ, since a flatter band nearby can outweigh that state.", "The rest of the states lies in shells that aren't named, such as most elements' outer s, or in no orbital, as between the atoms. Most metals' empty p shells aren't projected on, so their neighbours' counts and shares take in part of that weight.", "These states are calculated without spin–orbit coupling, which would split Se 4p.", "The remaining notes are on the crystal's structure and ground state.", "r²SCAN can choose the wrong magnetic order, or give one to a crystal that really has none."], "caution": "The crystal's structure or ground state is in some doubt; see the notes after the results.", "values": {"filled_shells": {"Ag 4d": {"electrons_per_atom": 9.4, "centre_eV": -3.09, "lower_mark_eV": -5.1, "upper_mark_eV": -1.4}, "Se 4p": {"electrons_per_atom": 1.4, "centre_eV": -6.36, "lower_mark_eV": -7.2, "upper_mark_eV": -3.4}, "O 2p": {"electrons_per_atom": 4.8, "centre_eV": -3.4, "lower_mark_eV": -7.1, "upper_mark_eV": -1.3}}, "shares_within_0.3_eV_of_the_valence_band_top_percent": {"O 2p": 61, "Ag 4d": 35, "Se 4p": 1, "the rest": 3}, "shares_within_0.3_eV_of_the_conduction_band_bottom_percent": {"Ag 4d": 48, "O 2p": 46, "Se 4p": 2, "the rest": 5}, "shares_of_the_highest_filled_state_percent": {"O 2p": 66, "Ag 4d": 31, "the rest": 2}, "shares_of_the_lowest_empty_state_percent": {"Ag 4d": 50, "O 2p": 42, "Se 4p": 3, "the rest": 5}, "other_spins_edge_below_the_valence_band_top_eV": 0.93, "other_spins_edge_above_the_conduction_band_bottom_eV": 2.08, "top_and_bottom_have_opposite_spins": true}, "structure": {"cell": {"a": 8.368, "b": 5.424, "c": 8.228, "beta": 95.35}, "sites": [["Ag", "4c", 0.25, 0.25, 0], ["Se", "4e", 0, 0.0831, 0.25], ["O", "8f", 0.0139, 0.2545, 0.0853], ["O", "8f", 0.1657, 0.0849, 0.7722]], "relaxed_in": "r²SCAN", "starting_structure": "a calculated one, made by putting other elements into a structure from the Materials Project or the Crystallography Open Database and relaxing it with the learned potential PET-OMat"}, "ground_state": {"method": "r²SCAN", "program": "our DFT code", "energy_above_hull_meV_per_atom": 19, "magnetic_order": "ferromagnetic"}, "notes_on_the_results": {"notes": ["The remaining notes are on the crystal's structure and ground state.", "The crystal's relaxation moved far from the starting structure.", "Without a U, the gap in r²SCAN of a compound with moments on an open d shell can be several times too narrow."]}, "run_times": {"this_property": ["Our DFT code, r²SCAN single point with density of states (12 atoms, 196 k-points, 1,008-point k-mesh for the density of states, spin-polarised): 41 s on 16 vCPUs (AMD EPYC)."]}}